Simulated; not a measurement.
{"formula": "HfZrFeRu", "space_group": "F-43m", "property": "Mössbauer parameters", "of": {"nucleus": "99Ru"}, "method": {"name": "r²SCAN", "program": "dft", "known_error": "In our tests its isomer shifts missed 11 measured ones by 0.06 mm/s on average, of a range of 1.9."}, "notes": ["The parameters are for atoms at rest. Velocities are for the γ ray of 89.4 keV. The coupling is eQVzz, for the excited level's tabulated quadrupole moment Q of +231 mb (Stone, IAEA, INDC(NDS)-0833, 2021).", "The hyperfine field rests on the calculated magnetic order, leaves out its orbital and dipolar parts, which can be as large, and isn't given as a value. In our tests on two oxides, with parallel spins, it was 0.9 and 2.9 times the measured one.", "The isomer shift is against Ru metal, from the density at the nucleus by a straight line that is fitted to the measured shifts of 11 sites. Four of those are complex ions, which we calculated in salts of our own choice. We haven't compared this nucleus's calculated couplings with measured ones.", "Spin–orbit coupling is left out, which can move the gradients at and beside Hf. In our tests it moved some heavy elements' by next to nothing, and Bi's in Bi₂Se₃ by over half.", "The gradients are those of the magnetic state, whose order, uneven filling of the orbitals or slight distortion can give a site a gradient or an asymmetry that the structure's symmetry forbids.", "The remaining notes are on the crystal's structure and ground state.", "r²SCAN puts the magnetic metals Cr, Fe and Co too low in energy beside many of their compounds, so one that has been made can seem unstable, most of all where that element is among its competing phases.", "r²SCAN can give a metal moments that are too large, or that the real one lacks, and can choose the wrong order."], "caution": "The crystal's structure or ground state is in some doubt; see the notes after the results.", "values": {"sites": {"Ru": {"isomer_shift_mm_per_s": 0.14, "quadrupole_coupling_mm_per_s": -0.08, "Vzz_1e21_V_per_m2": -0.97, "asymmetry": 0, "Vzz_axis": "along ⟨100⟩", "contact_hyperfine_field_T": null}}}, "structure": {"cell": {"a": 6.418}, "sites": [["Hf", "4a", 0, 0, 0], ["Zr", "4b", 0.5, 0.5, 0.5], ["Fe", "4c", 0.25, 0.25, 0.25], ["Ru", "4d", 0.75, 0.75, 0.75]], "relaxed_in": "r²SCAN", "starting_structure": "a calculated one from the Alexandria database"}, "ground_state": {"method": "r²SCAN", "program": "dft", "energy_above_hull_meV_per_atom": 93, "magnetic_order": "antiferromagnetic"}, "notes_on_the_results": {"notes": ["At Ru the calculation gives a contact hyperfine field of size 2.0 T.", "By Löwdin's projections, Ru's d orbitals hold 7.43 electrons, and dxy + dx²−y² − (dxz + dyz)/2 − dz² is 0.00, with z along the axis of Vzz. These counts move charge from anions to cations, so they compare only between sites with like neighbours, and to about 0.03 electron. A positive imbalance makes Vzz more positive, but uneven p orbitals, which aren't counted, often outweigh it.", "The structure's symmetry would allow no gradient at Ru, but the magnetic order, or a distortion too slight to be shown, breaks that symmetry.", "The remaining notes are on the crystal's structure and ground state.", "In its magnetic order, a distortion strains the crystal by up to 0.3%, which is averaged out in the structure that is given."]}, "run_times": {"this_property": ["r²SCAN single point with electric field gradients, 2 runs (8 atoms, spin-polarised): 2.6 min (1,372 k-points) and 3.4 min (2,916 k-points) on 16 vCPUs (Intel Xeon).", "r²SCAN single point (8 atoms, 640 k-points, spin-polarised): 5.2 min on 4 vCPUs (Intel Xeon).", "Together these used 1.9 vCPU-hours."]}}